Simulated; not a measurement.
{"property": "capture of carriers at a defect's level", "host": "α-Al₂O₃", "formula": "Al2O3", "space_group": "R-3c", "defect": "Rh on a site of Al", "symbol": "Rh_Al", "level": "(+1/0)", "series": ["Capture at the levels of Rh_Al in α-Al₂O₃", "Capture at the (+1/0) level of Rh_Al in α-Al₂O₃, alone and with a neighbouring defect", "Capture at the (+1/0) level of defects on a site of Al in α-Al₂O₃", "Capture at the (+1/0) level of Rh on a cation's site, in several hosts"], "method": "Every value is calculated by DFT, and not measured, in our plane-wave PAW DFT code. Each is under its method's name: the screened hybrid HSE06; DD-r²SCAN, which is r²SCAN with a share of 1/ε∞ = 0.322 of unscreened exact exchange; the middle-range hybrid HISS; or plain r²SCAN, whose gap is too narrow. The cell has 190 sites, on r²SCAN's lattice, with one mean-value k-point and smooth cutoffs centred on 510 eV (HSE06 and HISS) and 540 eV (DD-r²SCAN and r²SCAN). Each charge's start came from a search of many sites, shapes and spins in r²SCAN and HSE06. HSE06 relaxed those starts. To find two states that a downhill path joins, one charge's structure is then given the other charge and relaxed. Each method relaxed both states at those spins, and followed each along the line through the minima, with closed shells kept unpolarised. Lower electronic states were searched for at both minima's structures, and not at the other points. The points take a looser SCF tolerance than the default, which moved a test's energy by under 0.2 meV. Where the carrier leaves its orbital on the defect, the difference of the two curves is extended as a straight line. Levels have Kumagai and Oba's correction (Phys. Rev. B 89, 195205), and count from that method's own band edges. The ions beyond the cell are added, as a second vibration that a point charge displaces, to the relaxation energies, Huang–Rhys factors, light, barriers and cross-sections. Cross-sections follow Alkauskas, Yan and Van de Walle (Phys. Rev. B 90, 075202), on each method's anharmonic curves. All take HSE06's electron–phonon coupling with the bands within 26 meV of the edge, uncorrected for the cell's charge, and a point charge's Sommerfeld factor at HSE06's harmonic mean mass. That analysis is by our own code. There is no spin–orbit coupling, dispersion term, vibrational entropy or narrowing of the gap by vibrations.", "lab_check": {"result": "This kind missed most of the marks that were set before it was compared with measurements. Only its levels passed. The figures are HSE06's, mostly for Si, Ge and GaN, and no gate oxide or silicon nitride was checked.", "levels": "Passed in HSE06 and DD-r²SCAN, and missed in the other two. 55 of 57 were found, and missed by 0.13 eV on average (10% of the gap), and by up to 0.67. DD-r²SCAN's missed by 0.13, HISS's by 0.18 and r²SCAN's by 0.28. Differences within a host missed by 0.14 eV, which is 90% of their mean size, though those over 0.2 eV had the right sign in 93% of pairs. The only three in oxides (Ga₂O₃ and ZnO) were all about 0.4 eV too shallow (34 to 71% of their depth). HSE06's gaps of GaN and AlN are 8% too narrow, and the other hybrids' 5 to 16% too wide. Oxides' gaps may be further off.", "relaxation_energies": "Missed. 20 were too large by 0.17 eV on average (53% of the measured mean), as an offset and not a factor, and the other hybrids' were larger still. In GaN about 0.07 eV of that comes from how the measured ones are defined. Changes within a host were good to 28%, and those over 0.1 eV had the right sign in 96% of pairs. Ten phonon energies were 37% too low, largely as they leave out the ions beyond the cell.", "light": "Missed. All 16 energies were too low, by 0.45 eV on average (17%; DD-r²SCAN's missed by 12% and HISS's by 11%) and by up to 1.3 in ZnO, though changes over 0.2 eV within a host all had the right sign. Ten widths in GaN were within 11% on average, but their order was unreliable.", "cross_sections": "Missed badly. 30 of 44 got a value. The 16 that release under three times their relaxation energy were off by a median factor of 10, and by up to 10⁵. The other 14 were off by a median factor of about 6,000, and by up to 10¹⁰ or more, nearly all too low, as were all 7 at attractive centres.", "barriers": "Missed. The cross-sections' own had a value for only 11, which missed by 0.02 eV on average, or as much as their size. Of the 16 classical barriers on the curves, 8 were under 0.1 eV, and the rest were 0.12 to 2.3 eV. So a high barrier or a small cross-section here doesn't show that the real capture is slow."}, "known_error": "A random sample, of 69 levels of 25 defects, was repeated in HSE06 in a cell about twice as large, at one k-point. In gaps over 2 eV the levels moved by 0.3% of the gap on average, the relaxation energies by 1.5% of their mean and the barriers by 5% of theirs. In narrower gaps those were 1.3%, 7% and 27%, the last mostly in a few cases. Cross-sections typically moved under twofold, but at worst by over 10⁵ (in Ge). By the later, fuller set of those repeats, about one in nine distances between the minima, and one in seven Huang–Rhys factors, moved by 10% or more. Searching 26 crossings in all coordinates changed their barriers by about 20% of their mean, and lowered 5 by over 0.1 eV. In a small cell, VASP's HSE06 repeated 172 sums of the two relaxation energies to 0.3% of their mean in the wider gaps, and to 0.5% in the narrower. In one more it ended in another electronic state, and was 55% higher. A barrier that rests on an extended curve is rough. Searching 47 defects again, with three times the random moves, found a state that was over 0.1 eV lower at 5 of their 154 stable charges (3%), all in oxides.", "definitions": "Q is the mass-weighted distance along the straight line from the higher charge's minimum (x = 0) to the lower's (x = 1). A charge's relaxation energy is its energy at the other's structure above its own minimum. Its phonon energy is from the cell's curvature along Q about that minimum, and its Huang–Rhys factor counts the phonons in its relaxation. A barrier on the curves is the least classical energy at which the two states meet, with the carrier at its band's edge. Tunnelling or a crossing off the line can make a real activation energy far lower, and a repulsive centre's field adds to it. Marcus's is (released − λ)²/4λ, for the mean relaxation energy λ, where the two are within twofold. A capture is inverted if it releases more than the final charge's relaxation energy. Light's energies are vertical ones, between the level and that band's edge. They're given where they lie in the gap and both charges keep the carrier on the defect, and don't show that it glows. A width is at half height, for a Gaussian. It takes one vibration along the line for all those in the cell, and so is narrower than they would give wherever soft and stiff ones both take part. A cross-section is for direct capture by many phonons alone, into one final structure, and is the coefficient over √(3kT/m), with the density-of-states mass. It leaves out capture through excited or hydrogen-like states, other vibrations, Auger capture and light, so a real one can be far larger. The carrier is taken to be in its band, though many oxides trap holes by themselves. A host's atom between the sites, with an empty site beside it, has sometimes just swung aside by about 1 Å, with its bonds whole. A small v is a vacancy.", "band_gap_eV": {"HSE06": 8.11, "DD-r²SCAN": 10.15, "HISS": 9.45, "r²SCAN": 7.15}, "level_above_valence_band_eV": {"HSE06": 1.6, "DD-r²SCAN": 2.43, "HISS": 1.96, "r²SCAN": 1.1}, "distance_between_the_minima_u½Å": {"HSE06": 0.82, "DD-r²SCAN": 0.84, "HISS": 0.84, "r²SCAN": 0.79}, "longest_move_of_an_atom_Å": {"HSE06": 0.06, "DD-r²SCAN": 0.06, "HISS": 0.06, "r²SCAN": 0.06}, "part_of_each_relaxation_energy_from_ions_beyond_the_cell_eV": 0.39, "states": [{"charge": 1, "net_spin_μB": 1, "structure_in_HSE06": "One Rh lies on a 6-fold site of Al, with 6 O at 1.95 to 1.98 Å.", "relaxation_energy_eV": {"HSE06": 0.93, "DD-r²SCAN": 0.99, "HISS": 1.0, "r²SCAN": 0.86}, "phonon_energy_meV": {"HSE06": 82, "DD-r²SCAN": 85, "HISS": 85, "r²SCAN": 79}, "Huang_Rhys_factor": {"HSE06": 10.0, "DD-r²SCAN": 11.0, "HISS": 11.0, "r²SCAN": 9.5}}, {"charge": 0, "net_spin_μB": 0, "structure_in_HSE06": "One Rh lies on a 6-fold site of Al, with 6 O at 2.00 Å.", "relaxation_energy_eV": {"HSE06": 0.96, "DD-r²SCAN": 1.01, "HISS": 1.02, "r²SCAN": 0.9}, "phonon_energy_meV": {"HSE06": 83, "DD-r²SCAN": 85, "HISS": 86, "r²SCAN": 82}, "Huang_Rhys_factor": {"HSE06": 10.0, "DD-r²SCAN": 11.0, "HISS": 11.0, "r²SCAN": 9.8}}], "electron_capture": {"reaction": "Rh_Al(+1) + e⁻ → Rh_Al(0)", "centre": "attractive", "energy_released_eV": {"HSE06": 6.51, "DD-r²SCAN": 7.71, "HISS": 7.49, "r²SCAN": 6.05}, "barrier_on_the_curves_eV": {"HSE06": "over 2.5", "DD-r²SCAN": "over 2.5", "HISS": "over 2.5", "r²SCAN": "over 2.5"}, "Marcus's_barrier_eV": {"HSE06": "over 2.5", "DD-r²SCAN": "over 2.5", "HISS": "over 2.5", "r²SCAN": "over 2.5"}, "emitted_light_eV": {"HSE06": 5.56, "DD-r²SCAN": 6.7, "HISS": 6.47, "r²SCAN": 5.15}, "its_width_at_0_K_eV": {"HSE06": 0.71, "DD-r²SCAN": 0.73, "HISS": 0.73, "r²SCAN": 0.69}, "absorbed_light_that_frees_the_carrier_eV": {"HSE06": 7.44, "DD-r²SCAN": 8.71, "HISS": 8.49, "r²SCAN": 6.91}, "doubts_on_the_cross_section": "In HSE06 the capture releases over three times its relaxation energy, where one vibration gives far too little, and other routes usually take over. An attractive centre often captures much faster through its hydrogen-like states.", "direct_multiphonon_cross_section_at_300_K_cm²": {"HSE06": "under 1e-24", "DD-r²SCAN": "under 1e-24", "HISS": "under 1e-24", "r²SCAN": "under 1e-24"}, "in_HSE06": {"coupling_eV_per_u½Å": 0.0043, "coupling_taken_at": "Rh_Al(0)", "Sommerfeld_factor_at_300_K": 10.0}}, "hole_capture": {"reaction": "Rh_Al(0) + h⁺ → Rh_Al(+1)", "centre": "neutral", "energy_released_eV": {"HSE06": 1.6, "DD-r²SCAN": 2.43, "HISS": 1.96, "r²SCAN": 1.1}, "barrier_rests_on_an_extended_curve_in": "r²SCAN", "barrier_on_the_curves_eV": {"r²SCAN": 0.02}, "Marcus's_barrier_eV": {"HSE06": 0.11, "DD-r²SCAN": 0.51, "HISS": 0.22, "r²SCAN": 0.01}, "emitted_light_eV": {"HSE06": 0.67, "DD-r²SCAN": 1.44, "HISS": 0.96, "r²SCAN": 0.24}, "its_width_at_0_K_eV": {"DD-r²SCAN": 0.71, "HISS": 0.72}, "absorbed_light_that_frees_the_carrier_eV": {"HSE06": 2.56, "DD-r²SCAN": 3.45, "HISS": 2.98, "r²SCAN": 2.0}, "doubts_on_the_cross_section": "With the coupling at Rh_Al(0) instead, HSE06 gives 6.9e-19 cm².", "direct_multiphonon_cross_section_at_300_K_cm²": {"HSE06": 3.2e-17, "DD-r²SCAN": 1.5e-19, "HISS": 7e-18, "r²SCAN": 1.5e-16}, "its_range_among_the_hybrids_in_decades": 2.3, "in_HSE06": {"coupling_eV_per_u½Å": 0.01, "coupling_taken_at": "Rh_Al(+1)", "Sommerfeld_factor_at_300_K": 1.0, "coefficient_at_300_K_cm³_per_s": 2.6e-10, "cross_section_cm²": {"150 K": 4.2e-17, "450 K": 3.1e-17}, "its_activation_energy_near_300_K_eV": -0.01}}, "agreement_between_methods": {"the_level_lies": {"in the gap's lower half": "HSE06, DD-r²SCAN, HISS and r²SCAN"}, "the_lower_barrier_on_the_curves_is": {"the hole's": "HSE06, DD-r²SCAN, HISS and r²SCAN"}, "the_electron's_capture_is": {"inverted": "HSE06, DD-r²SCAN, HISS and r²SCAN"}, "the_hole's_capture_is": {"inverted": "HSE06, DD-r²SCAN, HISS and r²SCAN"}, "range_of_λ_among_the_hybrids_as_percent_of_its_mean": 7}, "atoms_in_HSE06": {"orbital_that_takes_the_carrier": "By Löwdin's projections at x = 0.5 and one k-point, which can make like atoms differ, it has 70% on Rh1 (mostly d), and 0% on the half of the atoms that is furthest from the defect.", "bonds_and_near_distances_that_change_most_Å_from_+1_to_0": ["Al2–O1 1.976 → 1.915", "Al3–O2 1.975 → 1.915", "Al4–O3 1.975 → 1.915", "O1–Rh1 1.947 → 2.004", "O2–Rh1 1.947 → 2.004", "O3–Rh1 1.948 → 2.004"], "columns": "atom | place at x = 0, in Å from the defect's middle | move to x = 1, in Å | moments at x = 0 and 1, in μB | Bader charges likewise", "nearest_atoms": ["Rh1 | 0.00 0.00 0.00 | 0.00 0.00 -0.02 | 0.71 0.00 | 1.73 1.39", "O1 | 0.94 -1.43 0.93 | 0.04 -0.03 0.01 | 0.05 0.00 | -1.44 -1.53", "O2 | -1.71 -0.09 0.93 | -0.05 -0.02 0.01 | 0.05 0.00 | -1.44 -1.53", "O3 | 0.77 1.53 0.93 | 0.00 0.05 0.01 | 0.05 0.00 | -1.44 -1.53", "O4 | -0.72 1.30 -1.29 | -0.01 0.02 -0.03 | 0.02 0.00 | -1.47 -1.53", "O5 | -0.77 -1.28 -1.29 | -0.01 -0.02 -0.03 | 0.02 0.00 | -1.47 -1.53", "O6 | 1.49 -0.03 -1.29 | 0.03 0.00 -0.03 | 0.02 0.00 | -1.47 -1.53", "Al1 | 0.00 0.00 -2.70 | 0.00 0.00 0.06 | 0.01 0.00 | 2.59 2.59", "Al2 | 2.40 -1.38 2.26 | -0.01 0.00 -0.01 | 0.00 0.00 | 2.59 2.59", "Al3 | -2.40 -1.38 2.26 | 0.01 0.01 -0.01 | 0.00 0.00 | 2.59 2.59", "Al4 | 0.00 2.77 2.26 | 0.01 -0.01 -0.01 | 0.00 0.00 | 2.59 2.59"]}, "curves_in_HSE06": {"columns": "x | Q in u½Å | the cell's energy in eV above its own minimum, of Rh_Al(+1) | of Rh_Al(0). Brackets mark a point that the curve leaves out, as one charge's electrons are changing their state there or before it, and a dash one that wasn't obtained.", "points": ["-2.16 | -1.78 | 2.603 | 5.635", "-1.59 | -1.31 | 1.403 | 3.779", "-1.04 | -0.86 | 0.602 | 2.352", "-0.51 | -0.42 | 0.141 | 1.276", "0.00 | 0.00 | 0.000 | 0.562", "0.25 | 0.21 | 0.034 | 0.316", "0.50 | 0.41 | 0.135 | 0.140", "0.75 | 0.62 | 0.303 | 0.035", "1.00 | 0.82 | 0.538 | 0.000", "1.50 | 1.24 | 1.201 | 0.140", "2.03 | 1.68 | 2.179 | 0.600", "2.58 | 2.13 | (3.056) | 1.400", "3.15 | 2.60 | – | 2.600"]}, "host_crystal": {"primitive_cell_Å": ["-4.7596 0.0000 0.0000", "2.3798 -4.1219 0.0000", "-2.3798 1.3740 4.3321"], "supercell_matrix": [[-2, -3, -1], [0, 2, -1], [3, 0, -1]], "nearest_image_Å": 12.7, "means_over_directions_in_r²SCAN": {"optical_permittivity": 3.1, "static_permittivity": 10.1, "mean_longitudinal_optical_phonon_meV": 108}, "masses_of_one_band_and_valley_in_HSE06": {"electron": {"density_of_states": 0.38, "harmonic_mean": 0.38}, "hole": {"density_of_states": 2.1, "harmonic_mean": 0.9}}}, "run_times": ["HSE06 relaxation and search for lower electronic states in our DFT code, 3 runs (190 atoms): 18 to 35 s each on one H100.", "HSE06 in our DFT code: both charges' relaxations, the points of both curves, and the searches for lower electronic states (190 atoms): 159 s on one H100.", "HSE06 relaxation of the perfect supercell, and band edges in the primitive cell, in our DFT code (190 atoms): 22 s on one H200.", "HSE06 electron–phonon couplings with the band edges in our DFT code (190 atoms): 117 s on one H100.", "DD-r²SCAN in our DFT code: both charges' relaxations, the points of both curves, and the searches for lower electronic states (190 atoms): 217 s on one H100.", "DD-r²SCAN relaxation of the perfect supercell, and band edges in the primitive cell, in our DFT code (190 atoms): 14 s on one H200.", "HISS in our DFT code: both charges' relaxations, the points of both curves, and the searches for lower electronic states (190 atoms): 208 s on one H100.", "HISS relaxation of the perfect supercell, and band edges in the primitive cell, in our DFT code (190 atoms): 28 s on one H200.", "r²SCAN in our DFT code: both charges' relaxations, the points of both curves, and the searches for lower electronic states (190 atoms): 566 s on 32 vCPUs (Intel Xeon).", "r²SCAN relaxation of the perfect supercell, and band edges in the primitive cell, in our DFT code (190 atoms): 12 s on 32 vCPUs (AMD EPYC)."]}